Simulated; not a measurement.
{"formula": "Rb3Ac3NpSe8", "space_group": "R-3m", "property": "electric field gradients and quadrupole couplings", "method": {"name": "r²SCAN+rVV10", "program": "dft", "known_error": "In our tests on 74 crystals, none a known magnet or with a U, 83 quadrupole couplings lay typically 10% from the measured ones, but small ones can be far off, and in four salts with nearly degenerate d orbitals Fe's Mössbauer splittings were mostly 1.6 to 3 times too large."}, "notes": ["The gradients are for atoms at rest. Vzz is the tensor's principal value of largest size. A coupling is the size of eQVzz/h, for the isotope's tabulated quadrupole moment Q (Stone, IAEA, INDC(NDS)-0833, 2021). A site's number counts its element's sites in the structure's order.", "Spin–orbit coupling is left out, which can move the gradients at and beside Np. In our tests it moved some heavy elements' by next to nothing, and Bi's in Bi₂Se₃ by over half.", "We haven't compared a gradient at Ac with measurement, so the known error doesn't cover it.", "The gradients are those of the magnetic state, whose order, uneven filling of the orbitals or slight distortion can give a site a gradient or an asymmetry that the structure's symmetry forbids. Where it makes a site's atoms differ, the largest is given. An NQR line leaves out the hyperfine field of that order, which would split it.", "The remaining notes are on the crystal's structure and ground state.", "A partly filled 5f shell has several states in r²SCAN, and a calculation can end in one that is up to 0.1 eV per atom above the lowest, with another gap and another ranking of the magnetic orders.", "The ground state's moments on neptunium are the spins alone, without the orbital moments that spin–orbit coupling brings. The real moments on neptunium, and their order, may be quite different, or they may vanish.", "r²SCAN puts the filled 5f levels of neptunium too high and the empty ones too low, so the real gap may be much wider than r²SCAN's.", "With spin–orbit coupling a gap in r²SCAN+rVV10 is usually too narrow, so it needn't be nearer the real one than the gap without.", "r²SCAN+rVV10 can choose the wrong magnetic order, or give one to a crystal that really has none."], "caution": "The crystal's structure or ground state is in some doubt; see the notes after the results.", "structure": {"cell": {"a": 8.984, "c": 23.934}, "sites": [["Rb", "9d", 0.5, 0, 0.5], ["Ac", "9e", 0.5, 0, 0], ["Np", "3a", 0, 0, 0], ["Se", "6c", 0, 0, 0.2627], ["Se", "18h", 0.154, 0.846, 0.0656]], "relaxed_in": "r²SCAN+rVV10", "starting_structure": "a calculated one from the Alexandria database"}, "values": {"sites": {"Rb": {"Vzz_1e21_V_per_m2": -3.4, "asymmetry": 0.06, "Vzz_axis": "along c", "isotope": "87Rb", "quadrupole_coupling_size_MHz": 11.0, "highest_NQR_line_MHz": 5.48}, "Ac": {"Vzz_1e21_V_per_m2": 15.7, "asymmetry": 0.35}, "Np": {"Vzz_1e21_V_per_m2": null}, "Se1": {"Vzz_1e21_V_per_m2": 2.13, "asymmetry": 0.0}, "Se2": {"Vzz_1e21_V_per_m2": 3.11, "asymmetry": 0.42}}}, "ground_state": {"method": "r²SCAN+rVV10", "program": "dft", "energy_above_hull_meV_per_atom": 36, "magnetic_order": "antiferromagnetic"}, "notes_on_the_results": {"notes": ["In 10²¹ V/m², Vzz comes out as +11.8 (asymmetry 0.00) at Np. That isn't given as a value, since the f shell may be partly filled, and this calculation can't be relied on for which of its orbitals are filled.", "Among the atoms of Rb, Vzz lies along 3 different directions.", "The remaining notes are on the crystal's structure and ground state.", "The ground state's band edges weren't searched for again with spin–orbit coupling, so its gap with that may be too wide."]}, "run_times": {"this_property": ["r²SCAN+rVV10 single point with electric field gradients (30 atoms, 36 k-points, spin-polarised): 6.5 min on 16 vCPUs (Intel Xeon)."]}}